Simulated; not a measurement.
{"formula": "Hf3ZrSb2P2", "space_group": "P3m1", "property": "orbital make-up of the electronic states", "method": {"name": "r²SCAN, with Löwdin's projections of the states", "program": "our DFT code", "known_error": "In our tests on 61 crystals, our DFT code and VASP agreed within 0.05 eV on a centre and 1 point on a share nine times in ten, but another choice of orbitals often changes a share by 10 to 60% of itself, and typically moves a centre by 0.1 eV, or by 0.3 for an early metal's d and 0.7 for a metal's p."}, "notes": ["Our DFT code projects the states on free atoms' orbitals, made orthogonal by Löwdin's method, and our own script averages over energy, so counts and shares are approximate.", "A shell's centre is the mean energy of the middle 80% of its filled states, over all its element's atoms, and its marks are the means around their 10% and 90% points. Its count includes its share of the bonds, so a formally empty shell has one too.", "Energies are from the Fermi level, and states are counted down to −17 eV. A shell may have gaps between its marks, so its centre is a mean and needn't be a level. Weight in a distant band can pull a mark far out, and the centre too.", "Densities of states are of both spins, and are converged to about 5%, except beside narrow peaks and in dips. Those at the Fermi level are averaged over about 0.1 eV, so beside a steep edge they take in its tail.", "The rest of the states lies in shells that aren't named, such as most elements' outer s, or in no orbital, as between the atoms. Most metals' empty p shells aren't projected on, so their neighbours' counts and shares take in part of that weight.", "These states are calculated without spin–orbit coupling, which would split Hf 5d and Sb 5p."], "values": {"filled_shells": {"Hf 5d": {"electrons_per_atom": 3.2, "centre_eV": -3.1, "lower_mark_eV": null, "upper_mark_eV": -0.6}, "Zr 4d": {"electrons_per_atom": 3.2, "centre_eV": -2.79, "lower_mark_eV": -7.4, "upper_mark_eV": -0.5}, "Sb 5s": {"electrons_per_atom": 1.5, "centre_eV": -9.9, "lower_mark_eV": -10.7, "upper_mark_eV": -7.6}, "Sb 5p": {"electrons_per_atom": 3.6, "centre_eV": -3.1, "lower_mark_eV": -5.3, "upper_mark_eV": -1.2}, "P 3p": {"electrons_per_atom": 3.7, "centre_eV": -4.41, "lower_mark_eV": -5.9, "upper_mark_eV": -3.0}}, "states_at_the_fermi_level_per_eV_per_atom": 0.22, "mean_states_per_eV_per_atom_in_ranges_from_the_fermi_level": {"−1.5 to 0 eV": 0.43, "−0.3 to 0 eV": 0.22, "0 to 0.3 eV": 0.21, "0 to 1.5 eV": 0.37}, "shares_at_the_fermi_level_percent": {"Hf 5d": 64, "Zr 4d": 23, "Sb 5p": 4, "P 3p": 2, "Sb 5s": 1, "the rest": 5}, "states_at_the_fermi_level_per_eV_per_atom_of_its_element": {"Hf 5d": 0.38, "Zr 4d": 0.41, "Sb 5s": 0.006, "Sb 5p": 0.035, "P 3p": 0.021}}, "structure": {"cell": {"a": 3.815, "c": 13.157}, "sites": [["Hf", "1a", 0, 0, 0], ["Hf", "1a", 0, 0, 0.2933], ["Hf", "1b", "1/3", "2/3", 0.4973], ["Zr", "1b", "1/3", "2/3", 0.7936], ["Sb", "1a", 0, 0, 0.6438], ["Sb", "1b", "1/3", "2/3", 0.1468], ["P", "1c", "2/3", "1/3", 0.3953], ["P", "1c", "2/3", "1/3", 0.8991]], "relaxed_in": "r²SCAN", "starting_structure": "a calculated one from the Open Quantum Materials Database"}, "ground_state": {"method": "r²SCAN", "program": "our DFT code", "energy_above_hull_meV_per_atom": 0, "magnetic_order": "none"}, "notes_on_the_results": {"notes": ["Part of Hf 5d lies far down, among the s bands, which pull its lower mark down to −8.4 eV, so that isn't given as a value.", "Within 1.5 eV of the Fermi level the density of states, per eV and atom and averaged over about 0.1 eV, is highest (0.61) at the upper end of that range. Within 1.5 eV of the Fermi level it is lowest (0.19) at −0.10 eV."]}, "run_times": {"this_property": ["Our DFT code, r²SCAN single point with density of states (8 atoms, 363 k-points, 2,000-point k-mesh for the density of states): 33 s on 16 vCPUs (AMD EPYC)."]}}